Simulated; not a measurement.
{"formula": "IrAgBi6", "space_group": "C2/m", "property": "Mössbauer parameters", "of": {"nucleus": "193Ir"}, "method": {"name": "r²SCAN+rVV10", "program": "dft", "known_error": "These runs use's own PAW data, which differ from the ground state's."}, "notes": ["Spin–orbit coupling is left out, which can move the gradients at and beside Ir and Bi. In our tests it moved some heavy elements' by next to nothing, and Bi's in Bi₂Se₃ by over half."], "structure": {"cell": {"a": 13.911, "b": 9.791, "c": 9.912, "beta": 134.11}, "sites": [["Ir", "4e", 0.25, 0.25, 0], ["Ag", "4f", 0.25, 0.25, 0.5], ["Bi", "4i", 0.1397, 0, 0.2988], ["Bi", "4i", 0.1748, 0, 0.0234], ["Bi", "8j", 0.0075, 0.3426, 0.8495], ["Bi", "8j", 0.1549, 0.1593, 0.665]], "relaxed_in": "r²SCAN+rVV10", "starting_structure": "a calculated one from the Alexandria database"}, "values": {"sites": {"Ir": {"isomer_shift_mm_per_s": -0.55, "quadrupole_splitting_mm_per_s": -0.7, "Vzz_1e21_V_per_m2": -4.45, "asymmetry": 0.38, "Vzz_axis": "at 20° to its shortest bond (to Bi)"}}}, "ground_state": {"method": "r²SCAN+rVV10", "program": "dft", "energy_above_hull_meV_per_atom": 112, "magnetic_order": "none"}, "notes_on_the_results": {"notes": ["The parameters are for atoms at rest. Velocities are for the γ ray of 73 keV. The splitting has the sign of eQVzz, for the ground level's tabulated quadrupole moment Q of +751 mb (Stone, IAEA, INDC(NDS)-0833, 2021).", "At Ir, a coarser mesh of k-points changes the quadrupole splitting by 0.06 mm/s.", "By Löwdin's projections in the DFT code, Ir's d orbitals hold 8.22 electrons, and dxy + dx²−y² − (dxz + dyz)/2 − dz² is 0.00, with z along the axis of Vzz. These counts move charge from anions to cations, so they compare only between sites with like neighbours, and to about 0.03 electron. A positive imbalance makes Vzz more positive, but uneven p orbitals, which aren't counted, often outweigh it.", "The isomer shift is against Ir metal, from the density at the nucleus by a straight line that is fitted to the measured shifts of 7 sites. So few sites make the known error itself unsure, and five of them are complex ions, which we calculated in salts of our own choice."]}, "run_times": {"this_property": ["r²SCAN+rVV10 single point with electric field gradients (16 atoms, 448 k-points): 93 s on 16 vCPUs (Intel Xeon).", "r²SCAN+rVV10 single point with electric field gradients on a coarser k-mesh as a check (16 atoms, 192 k-points): 2.0 min on 4 vCPUs (Intel Xeon).", "r²SCAN+rVV10 single point (16 atoms, 192 k-points): 59 s on 16 vCPUs (Intel Xeon).", "Together these used 48 vCPU-minutes."]}}